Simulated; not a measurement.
{"subject": "A step of wet etching: the Ge–Si bond of Ge(SiH₃)₃–SiH₃, attacked in water by HF, with 3 further water molecules", "context": "The cluster is a free molecule that stands for one site of SiGe, with no lattice to hold it. The etchant is met in dilute HF. Clusters and etchants are crossed systematically, so this needn't be a workable etch, and one step's rate isn't a film's etch rate.", "cluster_smiles": "[SiH3][Ge:1]([SiH3])([SiH3])[SiH3:2]", "etchant_smiles": "[FH:3]", "numbered_atoms": "1 is the centre, 2 leaves it, and 3 or an atom like it attacks. Protons on N, O, S and halogens are free to move, so the names are of the starting forms.", "total_charge": 0, "method": {"search": "A learned potential (OrbMol-v2), with a correction for the solvent that we fitted to DFT, searched at random for the complexes, intermediates and saddles, with protons passing directly or by way of the other molecules. It kept only paths on which the named etchant breaks the named bond, though a water may bind the centre too, and which leave the cluster's other bonds whole. So an attack by another of the molecules, on another bond or on a capping group may be faster. Most of that search ran on a quicker network that we taught to copy the potential, which then refined the lowest. All structures are closed shells, so no path by way of radicals, or of the solid's own electrons and holes, was searched.", "structures_and_vibrations": "B3LYP-D4 in PySCF, in a C-PCM continuum of water with SMD's radii (but at least 2 Å for metals), then converged the lowest candidates, followed each saddle downhill to both its ends by relaxations in short steps, and gave the vibrations, by differences of its forces. Its basis is def2-SVP on H to F, and def2-TZVP on heavier atoms without the main groups' f functions, with diffuse functions on N, chalcogens and halogens. Every structure, vibration and energy here is from DFT or beyond. ", "energies": "Final energies are single points by PySCF, in the def2-TZVPD basis with density fitting, in SMD's continuum of water at 25 °C, with SMD18's radii for Br and I and at least 2 Å for each metal. Elements past Kr have def2's scalar-relativistic core potentials, and there is no other relativity, no spin–orbit coupling and no counterpoise correction. The second continuum is C-PCM, with 1.2 times the van der Waals radii (1.32 Å for H, and at least 2.4 Å for metals) and no surface tensions. The values in a vacuum are on the same structures. There most ions with two or more negative charges don't bind their last electrons, which only the basis holds in. CCSD(T) is a composite estimate of its basis limit in a vacuum, with ωB97M-V's solvation energy added: Hartree–Fock in quadruple zeta, MP2's correlation extrapolated from triple and quadruple zeta (both by PySCF), and Psi4's DLPNO-CCSD(T) less its local MP2 in triple zeta, with its normal cut-offs, but for a tight one on pairs and looser ones on triples. The bases are jun-cc-pV(n+d)Z for H, B to F and Al to Cl, cc-pwCVnZ for the d block, and aug-cc-pwCVnZ less its highest diffuse shell for the heavier p block, with core potentials from Cu on. The d block's outer cores and the heavier p block's d shells are correlated, and other cores are frozen. On 14 small reactions of ours, the local approximation was 0.014 eV (0.6% of their mean size) from canonical CCSD(T) on average, and at most 0.04 eV (3%), and bound every complex a little too weakly.", "charges_and_bond_orders": "Charges, Wiberg's bond orders (both in intrinsic atomic orbitals) and frontier levels are ωB97M-V's in SMD. Atoms are numbered by their lines in that point's own structure, and angles are in degrees.", "free_energies": "A free energy adds to each method's energy the zero-point and thermal terms of a rigid rotor and harmonic oscillator, with Grimme's free-rotor entropy for soft modes, at 1 mol/L. Each state is the lowest arrangement that was found for it, with no symmetry number or entropy of conformers, so values are for one bond. Changes of conformer and of hydrogen bonds, the moves of protons away from an intermediate's centre or within the reactants' and products' complexes, and a metal's uptake of water are all taken to be fast.", "barriers_and_rates": "The barrier is the largest rise in free energy along the path, from the separate reactants, their complex, or any intermediate that is reached before that rise's top. B3LYP-D4, with estimated thermal terms, judges which minima off the path are so reached. But where such a minimum seemed deep enough to raise the barrier, and its way in lay within about 30 kJ/mol of that top, ωB97M-V at 25 °C settles it for all methods. Every method's barrier is along the path that is lowest by ωB97M-V, which needn't be its own lowest. Rates are Eyring's, with no tunnelling or recrossing. The continuum is that of pure water at 25 °C at every temperature, which is a rough stand-in for a hot or concentrated bath, and its own entropy is counted in the energy. Bringing molecules together costs a gas's entropy here, so a barrier from the separate reactants probably grows too fast with temperature, by roughly 15 kJ/mol in 100 K, and these rates give no reliable activation energy."}, "known_errors": "These calculations missed their check against measurements, in every method. On 31 measured rates of molecules in water, ωB97M-V's barriers are 13 kJ/mol (17%) off on average, which is over a hundredfold in rate. It orders 49 of 53 clearly different pairs of molecules' rates rightly, but its differences are about as far off as the measured ones are large. Against 19 etch rates of Si, Ge and their compounds, each taken as one site's barrier, it's 27 kJ/mol (30%) off, and orders only 16 of 21 clear pairs rightly, so it doesn't predict selectivities. Its 22 activation energies are 30 kJ/mol (51%) too low on average. No molecule tested an oxidation, fluoride's attack on Si, or any bond of Si or Ge but Si–O, and nothing tested HfO₂, ZrO₂, a low-k film or any III–V compound but AlN. For bonds of Ge, ωB97M-V rightly makes SiGe slower than Si in TMAH, but with a barrier 40 kJ/mol (46%) too high. That of Ge in H₂O₂ is 57 (83%) too high, which wrongly makes it slower than Si there, though it really etches far faster. In our own tests, three new searches in place of the one, with an earlier and less thorough way of following them up, moved 102 barriers by 4 kJ/mol (6%) on average, 13 of them by over 10, and by at most 26. Converging and vibrating the structures again in a triple-zeta basis on every atom moved 21 smaller cases' barriers by 1.2 kJ/mol (1.4%) on average, and by at most 4. The forces leave out the grid's response. Adding it, on a finer grid, moved 34 structures' free energies by 0.3 kJ/mol on average (0.4% of a typical barrier), and by at most 3.", "separate_reactants": {"about": "The zero of every level is the cluster alone at 1 mol/L, and the etchant together with its waters at 1 mol/L, each in the continuum.", "cluster": {"centre": "Ge2", "centre's_charge": -0.31, "centre's_neighbours": [{"atoms": "Ge2–Si5", "group": "SiH₃, which leaves", "length_ang": 2.39, "bond_order": 0.98, "charge": 0.46}, {"atoms": "Ge2–Si1", "group": "SiH₃", "length_ang": 2.391, "bond_order": 0.98, "charge": 0.46, "angle_from_the_leaving_atom": 109}, {"atoms": "Ge2–Si3", "group": "SiH₃", "length_ang": 2.39, "bond_order": 0.98, "charge": 0.46, "angle_from_the_leaving_atom": 110}, {"atoms": "Ge2–Si4", "group": "SiH₃", "length_ang": 2.39, "bond_order": 0.98, "charge": 0.46, "angle_from_the_leaving_atom": 110}], "highest_filled_eV": -9.599, "lowest_empty_eV": 0.896}, "etchant_with_its_waters": {"molecules": "HF + 3 H₂O", "highest_filled_eV": -11.694}}, "mechanism": "direct: no adduct of the new group was found to lie on the path", "lowest_path_found": [{"point": "the reactants' complex", "molecules": "GeSi₄H₁₂ + HF + 3 H₂O", "free_energy_at_25_C_kJ_per_mol": {"ωB97M-V": 31.9, "PBE0-D3(BJ)": 31.9, "r²SCAN-D4": 32.1, "LC-ωPBE-D3(BJ)": 31.4, "ωB97M-V in C-PCM": 37.0}, "energy_without_thermal_terms_by_ωB97M-V_kJ_per_mol": -18.9, "centre": "Ge2", "centre's_charge": -0.31, "centre's_neighbours": [{"atoms": "Ge2–Si5", "group": "SiH₃, which leaves", "length_ang": 2.391, "bond_order": 0.98, "charge": 0.46}, {"atoms": "Ge2–Si1", "group": "SiH₃", "length_ang": 2.391, "bond_order": 0.99, "charge": 0.46, "angle_from_the_leaving_atom": 109}, {"atoms": "Ge2–Si3", "group": "SiH₃", "length_ang": 2.391, "bond_order": 0.98, "charge": 0.46, "angle_from_the_leaving_atom": 114}, {"atoms": "Ge2–Si4", "group": "SiH₃", "length_ang": 2.393, "bond_order": 0.98, "charge": 0.46, "angle_from_the_leaving_atom": 108}]}, {"point": "saddle 1", "what": "Between the two ends of its descents, Ge2–F6 forms, Ge2–Si5 breaks, H22 moves from F6 to O8, H26 moves from O8 to O7, H27 moves from O7 to O9 and H28 moves from O9 to Si5.", "unstable_mode_per_cm": "188i", "that_mode_mostly_changes": ["Si5–H28", "O7–H27"], "free_energy_at_25_C_kJ_per_mol": {"ωB97M-V": 202.8, "PBE0-D3(BJ)": 202.5, "r²SCAN-D4": 198.5, "LC-ωPBE-D3(BJ)": 213.2, "ωB97M-V in C-PCM": 216.8}, "energy_without_thermal_terms_by_ωB97M-V_kJ_per_mol": 153.6, "centre": "Ge2", "centre's_charge": 0.28, "centre's_neighbours": [{"atoms": "Ge2–Si5", "group": "SiH₃, which leaves", "length_ang": 3.325, "bond_order": 0.13, "charge": -0.16}, {"atoms": "Ge2–Si1", "group": "SiH₃", "length_ang": 2.412, "bond_order": 0.97, "charge": 0.44, "angle_from_the_leaving_atom": 88}, {"atoms": "Ge2–Si3", "group": "SiH₃", "length_ang": 2.396, "bond_order": 0.97, "charge": 0.45, "angle_from_the_leaving_atom": 79}, {"atoms": "Ge2–Si4", "group": "SiH₃", "length_ang": 2.395, "bond_order": 0.97, "charge": 0.44, "angle_from_the_leaving_atom": 77}, {"atoms": "Ge2–F6", "group": "F", "length_ang": 1.9, "bond_order": 0.48, "charge": -0.61, "hydrogen_bonds_accepted": 1, "angle_from_the_leaving_atom": 172}], "other_changing_bonds": [{"atoms": "Si5–H28", "length_ang": 2.13, "bond_order": 0.27}, {"atoms": "O7–H27", "length_ang": 1.416, "bond_order": 0.26}, {"atoms": "O9–H27", "length_ang": 1.071, "bond_order": 0.58}, {"atoms": "O9–H28", "length_ang": 1.068, "bond_order": 0.59}]}, {"point": "the products' complex", "molecules": "GeSi₃H₉F + SiH₄ + 3 H₂O", "free_energy_at_25_C_kJ_per_mol": {"ωB97M-V": 33.4, "PBE0-D3(BJ)": 65.4, "r²SCAN-D4": 52.2, "LC-ωPBE-D3(BJ)": 47.6, "ωB97M-V in C-PCM": 40.4}, "energy_without_thermal_terms_by_ωB97M-V_kJ_per_mol": -5.7, "centre": "Ge2", "centre's_charge": 0.34, "centre's_neighbours": [{"atoms": "Ge2–Si5", "group": "SiH₄, which leaves", "length_ang": 4.166, "bond_order": 0, "charge": 0.58}, {"atoms": "Ge2–Si1", "group": "SiH₃", "length_ang": 2.4, "bond_order": 0.97, "charge": 0.45}, {"atoms": "Ge2–Si3", "group": "SiH₃", "length_ang": 2.399, "bond_order": 0.97, "charge": 0.44}, {"atoms": "Ge2–Si4", "group": "SiH₃", "length_ang": 2.4, "bond_order": 0.97, "charge": 0.45}, {"atoms": "Ge2–F6", "group": "F", "length_ang": 1.885, "bond_order": 0.49, "charge": -0.59, "hydrogen_bonds_accepted": 1}]}], "barrier": {"at_25_C_kJ_per_mol": {"ωB97M-V": 202.8, "PBE0-D3(BJ)": 202.5, "r²SCAN-D4": 198.5, "LC-ωPBE-D3(BJ)": 213.2, "ωB97M-V in C-PCM": 216.8}, "range_over_the_methods_kJ_per_mol": 18.3, "that_range_as_percent_of_ωB97M-V's_barrier": 9, "by_ωB97M-V_it_runs": "from the separate reactants to saddle 1", "its_parts_by_ωB97M-V_kJ_per_mol": {"energy_in_a_vacuum": 193.1, "the_continuum": -39.5, "zero_point_energy": -2.6, "thermal_enthalpy": 0.3, "minus_T_times_entropy": 51.4}, "the_same_rise_by_the_structures'_B3LYP-D4_kJ_per_mol": 208.5}, "rates": [{"celsius": 25, "barrier_by_ωB97M-V_kJ_per_mol": 202.8, "log10_of_the_rate_per_second_with_1_mol_per_L_of_etchant": {"ωB97M-V": -22.7, "PBE0-D3(BJ)": -22.7, "r²SCAN-D4": -22.0, "LC-ωPBE-D3(BJ)": -24.6, "ωB97M-V in C-PCM": -25.2}, "log10_of_the_dilute_rate_constant_from_the_separate_reactants_by_ωB97M-V_L_per_mol_s": -22.7}, {"celsius": 80, "barrier_by_ωB97M-V_kJ_per_mol": 212.1, "log10_of_the_rate_per_second_with_1_mol_per_L_of_etchant": {"ωB97M-V": -18.5, "PBE0-D3(BJ)": -18.5, "r²SCAN-D4": -17.9, "LC-ωPBE-D3(BJ)": -20.1, "ωB97M-V in C-PCM": -20.6}}], "net_reaction": {"about": "That bond's reaction with the neutral reagent, between separate molecules in the continuum with no explicit water, each at 1 mol/L but for water, which is pure. Against eight measured equilibria, ωB97M-V's net reactions are 28 kJ/mol (109%) too favourable for the four in which HF replaces a borate's OH, and 6 (47%) off on average for the rest. Against the NBS tables (Wagman et al., J. Phys. Chem. Ref. Data 11, Suppl. 2, 1982), ωB97M-V in SMD hydrates a lone HF 14 kJ/mol (43%) too weakly, and a water 4 kJ/mol (16%) too strongly, which by itself makes the side with HF too high.", "smiles": "F + [SiH3][Ge]([SiH3])([SiH3])[SiH3] >> [F][Ge]([SiH3])([SiH3])[SiH3] + [SiH4]", "free_energy_at_25_C_kJ_per_mol": {"ωB97M-V": -15.7, "PBE0-D3(BJ)": 3.3, "r²SCAN-D4": -11.9, "LC-ωPBE-D3(BJ)": -2.5, "CCSD(T)": -1.6, "ωB97M-V in C-PCM": -15.0}, "energy_without_thermal_terms_by_ωB97M-V_kJ_per_mol": -3.6}, "other_saddles_or_held_points": {"about": "These are the structures' own B3LYP-D4 energies, with no thermal terms, above the reactants' complex. None is on the paths above.", "list": [{"between": ["the products' complex", "a side reaction's product"], "is_a_saddle": true, "energy_kJ_per_mol": 141.1, "changing_bonds_ang": ["Ge–F 2.53", "Ge–H 1.98", "Si–F 2.79", "Si–H 1.52"]}, {"between": ["the reactants' complex", "a side reaction's product"], "is_a_saddle": true, "energy_kJ_per_mol": 176.6, "changing_bonds_ang": ["Ge–Si 2.68", "Ge–H 1.83", "Si–F 2.69", "F–H 1.42"]}, {"between": ["the reactants' complex", "an intermediate with the bond broken and a new group on the centre"], "is_a_saddle": true, "energy_kJ_per_mol": 187.3, "changing_bonds_ang": ["Ge–Si 3.45", "Ge–F 1.92"]}]}, "starts_in_the_search": 7743, "series": ["Ge–SiH₃, with H or SiH₃ on the centre, in which what changes is the number of SiH₃ groups on the centre", "Ge–SiH₃, with OH or SiH₃ on the centre, in which what changes is the number of SiH₃ groups on the centre", "Ge–SiH₃, with F or SiH₃ on the centre, in which what changes is the number of SiH₃ groups on the centre", "Ge–SiH₃, with SiH₃ or OSiH₃ on the centre, in which what changes is the number of OSiH₃ groups on the centre", "Ge(SiH₃)₃–SiH₃ with each etchant"], "structures_ang": {"the separate cluster": ["Si 1.268 1.819 0.888", "Ge 0.002 -0.004 -0.002", "Si 0.537 -2.006 1.189", "Si -2.330 0.462 0.237", "Si 0.527 -0.278 -2.317", "H 2.724 1.554 0.752", "H 0.945 3.075 0.163", "H 0.954 2.010 2.329", "H 1.985 -2.316 1.057", "H 0.217 -1.847 2.632", "H -0.244 -3.152 0.654", "H -2.687 1.705 -0.496", "H -3.142 -0.658 -0.306", "H -2.676 0.644 1.672", "H -0.240 -1.415 -2.892", "H 1.978 -0.551 -2.487", "H 0.184 0.956 -3.072"], "the reactants' complex": ["Si 0.263 -2.688 1.321", "Ge 1.152 -0.470 1.241", "Si 2.506 -0.245 -0.716", "Si 2.550 -0.149 3.156", "Si -0.650 1.097 1.366", "F -2.226 2.846 -2.021", "O -3.737 0.490 -1.967", "O -1.339 -0.852 -2.228", "O -0.190 1.551 -2.072", "H -0.630 -2.917 0.152", "H -0.529 -2.894 2.562", "H 1.355 -3.696 1.281", "H 1.821 -0.781 -1.918", "H 3.760 -1.019 -0.513", "H 2.869 1.176 -0.951", "H 3.133 1.219 3.156", "H 1.765 -0.324 4.406", "H 3.665 -1.134 3.156", "H -1.754 0.730 0.447", "H -0.182 2.470 1.049", "H -1.180 1.093 2.756", "H -1.340 2.334 -2.059", "H -4.161 0.381 -1.103", "H -3.339 1.384 -1.940", "H -2.251 -0.496 -2.089", "H -1.169 -1.426 -1.466", "H -0.511 0.607 -2.144", "H 0.349 1.712 -2.862"], "saddle 1": ["Si 1.382 1.868 -2.603", "Ge 0.364 1.068 -0.567", "Si -1.958 0.571 -0.887", "Si 1.974 0.001 0.849", "Si 0.526 -2.005 -1.825", "F 0.173 2.705 0.380", "O -1.326 -0.821 2.778", "O -0.971 1.853 2.697", "O -0.860 -2.474 0.985", "H 2.716 1.250 -2.804", "H 0.520 1.575 -3.775", "H 1.549 3.342 -2.489", "H -2.139 -0.027 -2.232", "H -2.513 -0.332 0.146", "H -2.694 1.865 -0.842", "H 1.388 -1.002 1.765", "H 2.636 1.063 1.655", "H 2.998 -0.641 -0.012", "H -0.421 -2.747 -2.743", "H 1.717 -2.937 -1.813", "H 1.038 -0.967 -2.798", "H -0.543 2.273 1.920", "H -0.824 -1.090 3.564", "H -1.726 -2.836 0.719", "H -0.428 2.115 3.457", "H -1.151 0.155 2.671", "H -1.035 -1.709 1.714", "H -0.391 -2.116 0.094"], "the products' complex": ["Si 2.671 -0.487 1.169", "Ge 0.797 0.112 -0.205", "Si -0.768 -1.634 -0.713", "Si 1.225 1.738 -1.918", "Si -1.112 -0.713 3.404", "F -0.173 1.160 1.024", "O -2.675 1.838 0.280", "O -2.356 1.233 -2.413", "O 2.268 -1.364 -1.923", "H 2.792 -1.965 1.242", "H 3.920 0.073 0.593", "H 2.478 0.057 2.537", "H -0.251 -2.919 -0.178", "H -0.929 -1.753 -2.182", "H -2.084 -1.344 -0.091", "H 2.658 2.129 -1.882", "H 0.390 2.941 -1.680", "H 0.916 1.169 -3.253", "H -0.336 0.411 3.978", "H -2.318 -0.207 2.709", "H -1.534 -1.620 4.503", "H -0.267 -1.484 2.460", "H -1.788 1.599 0.627", "H -3.280 1.208 0.700", "H -2.487 1.462 -1.463", "H -2.135 2.074 -2.837", "H 1.915 -1.437 -2.824", "H 2.464 -2.278 -1.665"]}, "run_times": ["search by a learned potential (OrbMol-v2) plus a model of solvation (28 atoms): 822 s on 32 vCPUs (AMD EPYC).", "convergence of saddles, with the descents to their ends, by B3LYP-D4 in C-PCM water, in PySCF, 5 runs (28 atoms): 840 to 2,330 s each on 8 vCPUs (AMD EPYC, Intel Xeon).", "relaxation of the lowest candidates by B3LYP-D4 in C-PCM water, in PySCF, 3 runs (17 to 28 atoms): 152 to 525 s each on 8 vCPUs (AMD EPYC, Intel Xeon).", "vibrations by B3LYP-D4 in C-PCM water, in PySCF, 3 runs (28 atoms): 623 to 653 s each on 32 vCPUs (AMD EPYC, Intel Xeon).", "search by a learned potential (OrbMol-v2) plus a model of solvation, 3 runs (11 to 17 atoms): 89 to 238 s each on 16 vCPUs (AMD EPYC).", "vibrations by B3LYP-D4 in C-PCM water, in PySCF, 2 runs (14 to 17 atoms): 138 to 336 s each on 16 vCPUs (AMD EPYC).", "relaxation of the lowest candidates by B3LYP-D4 in C-PCM water, in PySCF, 4 runs (2 to 14 atoms): 12 to 122 s each on 4 vCPUs (AMD EPYC).", "vibrations by B3LYP-D4 in C-PCM water, in PySCF, 3 runs (2 to 11 atoms): 7 to 113 s each on 4 vCPUs (AMD EPYC).", "search by a learned potential (OrbMol-v2) plus a model of solvation, 2 runs (2 to 5 atoms): 11 to 16 s each on 4 vCPUs (AMD EPYC).", "def2-TZVPD single points in PySCF, in four functionals in SMD water, and in ωB97M-V also in C-PCM and a vacuum, 8 runs (2 to 28 atoms): 11 to 1,044 s each on 4 vCPUs (AMD EPYC, Intel Xeon)."]}